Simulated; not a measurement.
{"formula": "CuAsTe3", "space_group": "Cmc2_1", "property": "band gap under pressure", "method": {"name": "r²SCAN+rVV10, from cells of slightly less and more volume with the shape and atoms relaxed, at 0 K", "program": "dft", "known_error": "In our tests of r²SCAN on nine mostly stiff crystals without moments, the gap's dE/d ln V was on average 1.0 eV from the measured one and its dE/dP 7 meV per GPa, though a soft crystal's error per GPa can be many times that."}, "notes": ["The remaining notes are on the crystal's structure and ground state.", "r²SCAN+rVV10 puts Cu's and Ag's filled d levels too high, so such a compound's gap is typically 0.6 to 1.1 eV too narrow, and can close."], "caution": "Some of these results are doubtful; see the notes after them.", "values": {"gap_slope_with_pressure_meV_per_GPa": null, "gap_slope_with_log_volume_eV": null, "least_direct_gap_slope_with_log_volume_eV": null, "hydrostatic_bulk_modulus_GPa": 51.1}, "structure": {"cell": {"a": 4.219, "b": 18.825, "c": 7.006}, "sites": [["Cu", "4a", 0, 0.0549, 0], ["As", "4a", 0, 0.3378, 0.0384], ["Te", "4a", 0, 0.0695, 0.6388], ["Te", "4a", 0, 0.2683, 0.4022], ["Te", "4a", 0, 0.3881, 0.6333]], "relaxed_in": "r²SCAN+rVV10", "starting_structure": "a calculated one from the Alexandria database"}, "ground_state": {"method": "r²SCAN+rVV10", "program": "dft", "energy_above_hull_meV_per_atom": 56, "band_gap_eV": 0.09, "band_gap_with_spin_orbit_eV": 0.0, "magnetic_order": "none"}, "notes_on_the_results": {"notes": ["With 1% less and more volume (steps of 0.01 in ln V), and the shape and atoms relaxed, the pressure changes by +0.53 and −0.49 GPa, which is a bulk modulus of 51.1 GPa. Each 1% of volume changes a by 0.37%, b by 0.23% and c by 0.40%.", "The r²SCAN+rVV10 gap changes by −11 meV when squeezed and by −1 meV when stretched. Those make no single slope. The squeezed side alone gives a dE/d ln V of 1.08 eV and the stretched side −0.14, and neither counts as a result.", "The least direct gap changes by −28 meV when squeezed and by −6 meV when stretched. Those make no single slope. The squeezed side alone gives a dE/d ln V of 2.75 eV and the stretched side −0.63, and neither counts as a result.", "Spin–orbit coupling closes the gap in r²SCAN+rVV10, so these values, which leave it out, may be far off."]}, "run_times": {"this_property": ["r²SCAN+rVV10 relaxation in a fixed cell, 8 runs (10 atoms, 162 k-points): from 11 s (1 step) to 30 s (6 steps) on 16 vCPUs (AMD EPYC), summing to 3.0 min.", "r²SCAN+rVV10 single point with band energies, 3 runs (10 atoms): from 18 s (135 k-points, bands at 121 k-points) to 32 s (162 k-points, bands at 171 k-points) on 16 vCPUs (AMD EPYC), summing to 72 s.", "Together these used 67 vCPU-minutes."]}}